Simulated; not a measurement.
{"formula": "Sr3(PO4)2", "space_group": "R-3m", "property": "refractive index and optical absorption", "method": {"name": "r²SCAN by independent particles, moved to HSE06's gap, without excitons, local fields, phonons or spin–orbit coupling", "program": "dft", "known_error": "In our tests on 54 crystals with direct gaps over 1.2 eV, it missed the refractive index measured below the gap by 3% on average, while Abbe numbers were about a quarter too high, and absorption near the edge was often only half the measured."}, "notes": ["The onsets share the error of HSE06's gap. In our tests on 19 crystals other than halides to which it gave over 6 eV, HSE06 missed the measured gap, mostly an edge of absorption, by 0.65 eV on average, and was usually too narrow.", "Coordinates of k are in the reciprocal axes of the conventional cell.", "The remaining notes are on the crystal's structure and ground state.", "The gap in r²SCAN is typically 20 to 30% too narrow, by our tests."], "values": {"refractive_index_at_long_wavelengths": 1.71, "electronic_permittivity": 2.91, "refractive_index_at_589_nm": 1.72, "birefringence_at_long_wavelengths": 0.005, "birefringence_at_589_nm": 0.005, "abbe_number": 74, "onset_of_direct_absorption_at_1_per_μm_eV": 7.85, "onset_above_band_gap_eV": 0.41, "onset_of_direct_absorption_at_10_per_μm_eV": 8.07, "direct_absorption_at_589_nm_per_μm": 0, "efficiency_of_an_ideal_solar_cell_0.5_μm_thick_by_direct_absorption_percent": 0.0}, "structure": {"cell": {"a": 5.391, "c": 19.822}, "sites": [["Sr", "3a", 0, 0, 0], ["Sr", "6c", 0, 0, 0.2066], ["P", "6c", 0, 0, 0.4067], ["O", "6c", 0, 0, 0.3294], ["O", "18h", 0.156, 0.844, 0.5668]], "relaxed_in": "r²SCAN", "starting_structure": "a measured one from the Crystallography Open Database"}, "ground_state": {"method": "r²SCAN", "program": "dft", "energy_above_hull_meV_per_atom": 0, "magnetic_order": "none"}, "notes_on_the_results": {"notes": ["Every transition is moved up by 1.00 eV, which makes the least direct gap 7.61 eV, as in HSE06. The band gap in HSE06 is 7.44 eV, and without phonons nothing is absorbed between the two.", "The transition across r²SCAN's least direct gap, at a point near k = (0.1, 0.01, 1.46), is weak: its Kane energy 2|p|²/m is 0.04 eV, as a mean over polarisations (0.03 across c and 0.05 along c). That is summed over the 2 transitions within about 0.03 eV of the lowest. The first transition at that point whose mean Kane energy is 1 eV or more lies 0.48 eV higher.", "Some polarisation reaches 1 per μm at 7.83 eV, and at 7.99 eV all of them do, a spread of 0.16 eV. By axis, it is first reached at 7.83 eV across c and 7.99 eV along c.", "Up to 15 eV, the mean ε₂, smoothed, has peaks of 3.9 at 10.4 eV and 3.0 at 13.4 eV."]}, "run_times": {"this_property": ["HSE06 single point with band energies (13 atoms, 36 k-points, bands at 3 k-points): 20 s on 16 vCPUs (AMD EPYC).", "r²SCAN single point with independent-particle optics, 2 runs (13 atoms, 108 k-points): 7 s (1 k-point for the optics, 44 empty bands) and 4.0 min (58 empty bands) on 4 vCPUs (AMD EPYC).", "Together these used 22 vCPU-minutes."]}}